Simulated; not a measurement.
{"series": "A free film of HfO2 with faces that come from the fluorite cube's {111}, 6 layers of cations thick, at its crystal's own lattice, bare", "what_changes": "the phase and its face", "about": "These values are gathered from the members' own records, and the series may have further members that aren't given here. A pair of members is compared in the methods that have both. The methods disagree on it if two put it in opposite orders, each by more than any stated margin, and it's otherwise too close to tell if one is within that margin. Signs are counted likewise. A percentage is null where the mean size is within the margin. Agreement between methods doesn't show that they're right.", "quantities": [{"quantity": "the mean surface energy of its two faces, in J/m²", "methods_and_checks": ["Single points, in VASP unless another code is named, on r²SCAN+rVV10 structures that the learned potential PET-MAD searched, at 0 K with static nuclei. One-shot HSE06 is HSE06's energy and levels on r²SCAN+rVV10's orbitals, without self-consistency. r²SCAN+rVV10's bare surface energies, as means over Wulff shapes, against 17 measured on oxides, nearly all by calorimetry on powders: 28% off on average (our mark is 25%), and 7 are too large in size; the changes between them are 79% off (mark 50%), and 37 of 49 go the right way. This missed our marks. The measurements disagree too: monoclinic ZrO2 has 3.45 J/m² by its heat of solution (Radha et al., 2009), and 1.93 by that of adsorbing water (Drazin and Castro, 2015). r²SCAN+rVV10's shifts of the outer atoms, against 18 from diffraction on TiO2, Al2O3, MgO and ZnO: 64% off on average (our mark is 40%), and 12 are too large in size; 16 of 18 have the right sign. This missed our marks. A search with twice the effort, from another seed, found a lower form, by over 0.02 J/m², in 0 of 40 bare films that keep their phase. The largest gain was 0.00 J/m², or 0% of their mean surface energy. The records give the forms so found, but a film with no such start may have missed as much."], "members": [{"member": "monoclinic (P2₁/c), (-111)", "r²SCAN+rVV10": 1.504, "r²SCAN": 1.262, "PBEsol": 1.178, "LDA": 1.395, "one-shot HSE06": 1.13}, {"member": "monoclinic (P2₁/c), (111)", "r²SCAN+rVV10": 1.732, "r²SCAN": 1.488, "PBEsol": 1.402, "LDA": 1.646, "one-shot HSE06": 1.353}, {"member": "polar orthorhombic (Pca2₁), (111)", "note": "Its faces have over 11 μC/cm² of uncancelled charge."}, {"member": "tetragonal (P4₂/nmc), (101)", "r²SCAN+rVV10": 1.558, "r²SCAN": 1.318, "PBEsol": 1.242, "LDA": 1.474, "one-shot HSE06": 1.201}], "agreement": {"margin": 0.02, "all methods": {"on_each_member's_sign": {"agree": 3, "disagree": 0}, "on_each_pair's_order": {"agree": 3, "disagree": 0}}, "r²SCAN against r²SCAN+rVV10": {"on_each_member's_sign": {"agree": 3, "disagree": 0}, "on_each_pair's_order": {"agree": 3, "disagree": 0}, "mean_difference": -0.242, "mean_absolute_difference_as_percent_of_the_mean_size": 15.1, "mean_absolute_difference_in_changes_between_members_as_percent_of_their_mean_size": 1.8}, "PBEsol against r²SCAN+rVV10": {"on_each_member's_sign": {"agree": 3, "disagree": 0}, "on_each_pair's_order": {"agree": 3, "disagree": 0}, "mean_difference": -0.324, "mean_absolute_difference_as_percent_of_the_mean_size": 20.3, "mean_absolute_difference_in_changes_between_members_as_percent_of_their_mean_size": 6.1}, "LDA against r²SCAN+rVV10": {"on_each_member's_sign": {"agree": 3, "disagree": 0}, "on_each_pair's_order": {"agree": 3, "disagree": 0}, "mean_difference": -0.093, "mean_absolute_difference_as_percent_of_the_mean_size": 5.8, "mean_absolute_difference_in_changes_between_members_as_percent_of_their_mean_size": 11.0}, "one-shot HSE06 against r²SCAN+rVV10": {"on_each_member's_sign": {"agree": 3, "disagree": 0}, "on_each_pair's_order": {"agree": 3, "disagree": 0}, "mean_difference": -0.37, "mean_absolute_difference_as_percent_of_the_mean_size": 23.2, "mean_absolute_difference_in_changes_between_members_as_percent_of_their_mean_size": 9.6}}}, {"quantity": "the film's energy over the compound's usual crystal, in meV per cation", "methods_and_checks": ["Single points, in VASP unless another code is named, on r²SCAN+rVV10 structures that the learned potential PET-MAD searched, at 0 K with static nuclei. One-shot HSE06 is HSE06's energy and levels on r²SCAN+rVV10's orbitals, without self-consistency. r²SCAN+rVV10's bare surface energies, as means over Wulff shapes, against 17 measured on oxides, nearly all by calorimetry on powders: 28% off on average (our mark is 25%), and 7 are too large in size; the changes between them are 79% off (mark 50%), and 37 of 49 go the right way. This missed our marks. The measurements disagree too: monoclinic ZrO2 has 3.45 J/m² by its heat of solution (Radha et al., 2009), and 1.93 by that of adsorbing water (Drazin and Castro, 2015). r²SCAN+rVV10's shifts of the outer atoms, against 18 from diffraction on TiO2, Al2O3, MgO and ZnO: 64% off on average (our mark is 40%), and 12 are too large in size; 16 of 18 have the right sign. This missed our marks. A search with twice the effort, from another seed, found a lower form, by over 0.02 J/m², in 0 of 40 bare films that keep their phase. The largest gain was 0.00 J/m², or 0% of their mean surface energy. The records give the forms so found, but a film with no such start may have missed as much."], "members": [{"member": "monoclinic (P2₁/c), (-111)", "r²SCAN+rVV10": 340.8, "r²SCAN": 286.0, "PBEsol": 266.8, "LDA": 316.0, "one-shot HSE06": 256.0}, {"member": "monoclinic (P2₁/c), (111)", "r²SCAN+rVV10": 437.7, "r²SCAN": 376.1, "PBEsol": 354.4, "LDA": 415.9, "one-shot HSE06": 341.9}, {"member": "polar orthorhombic (Pca2₁), (111)", "note": "Its faces have over 11 μC/cm² of uncancelled charge.", "r²SCAN+rVV10": 466.0, "r²SCAN": 420.9, "PBEsol": 400.8, "LDA": 447.8, "one-shot HSE06": 396.6}, {"member": "tetragonal (P4₂/nmc), (101)", "r²SCAN+rVV10": 490.1, "r²SCAN": 453.9, "PBEsol": 423.6, "LDA": 457.3, "one-shot HSE06": 434.7}], "agreement": {"margin": 3.0, "all methods": {"on_each_member's_sign": {"agree": 4, "disagree": 0}, "on_each_pair's_order": {"agree": 6, "disagree": 0}}, "r²SCAN against r²SCAN+rVV10": {"on_each_member's_sign": {"agree": 4, "disagree": 0}, "on_each_pair's_order": {"agree": 6, "disagree": 0}, "mean_difference": -49.4, "mean_absolute_difference_as_percent_of_the_mean_size": 11.4, "mean_absolute_difference_in_changes_between_members_as_percent_of_their_mean_size": 18.0}, "PBEsol against r²SCAN+rVV10": {"on_each_member's_sign": {"agree": 4, "disagree": 0}, "on_each_pair's_order": {"agree": 6, "disagree": 0}, "mean_difference": -72.2, "mean_absolute_difference_as_percent_of_the_mean_size": 16.7, "mean_absolute_difference_in_changes_between_members_as_percent_of_their_mean_size": 13.0}, "LDA against r²SCAN+rVV10": {"on_each_member's_sign": {"agree": 4, "disagree": 0}, "on_each_pair's_order": {"agree": 6, "disagree": 0}, "mean_difference": -24.4, "mean_absolute_difference_as_percent_of_the_mean_size": 5.6, "mean_absolute_difference_in_changes_between_members_as_percent_of_their_mean_size": 9.8}, "one-shot HSE06 against r²SCAN+rVV10": {"on_each_member's_sign": {"agree": 4, "disagree": 0}, "on_each_pair's_order": {"agree": 6, "disagree": 0}, "mean_difference": -76.4, "mean_absolute_difference_as_percent_of_the_mean_size": 17.6, "mean_absolute_difference_in_changes_between_members_as_percent_of_their_mean_size": 28.7}}}, {"quantity": "the film's gap, in eV", "methods_and_checks": ["Single points, in VASP unless another code is named, on r²SCAN+rVV10 structures that the learned potential PET-MAD searched, at 0 K with static nuclei. One-shot HSE06 is HSE06's energy and levels on r²SCAN+rVV10's orbitals, without self-consistency. The crystals' ionisation energies in HSE06, one-shot or self-consistent, against 9 from photoemission on oxides and GaN: 7% off on average (our mark is 10%), and 3 are too large in size; the changes between them are 71% off (mark 50%), and 24 of 27 go the right way. This missed our marks. A search with twice the effort, from another seed, found a lower form, by over 0.02 J/m², in 0 of 40 bare films that keep their phase. The largest gain was 0.00 J/m², or 0% of their mean surface energy. The records give the forms so found, but a film with no such start may have missed as much. One-shot gaps are wider than self-consistent ones by 10% in TiO2, 32% in CeO2, and within 5% of them in our other compounds that had both."], "members": [{"member": "monoclinic (P2₁/c), (-111)", "r²SCAN+rVV10": 4.19, "one-shot HSE06": 5.41}, {"member": "monoclinic (P2₁/c), (111)", "r²SCAN+rVV10": 4.48, "one-shot HSE06": 5.69}, {"member": "polar orthorhombic (Pca2₁), (111)", "note": "Its faces have over 11 μC/cm² of uncancelled charge.", "r²SCAN+rVV10": 2.34, "one-shot HSE06": 3.51}, {"member": "tetragonal (P4₂/nmc), (101)", "r²SCAN+rVV10": 4.76, "one-shot HSE06": 5.97}], "agreement": {"margin": 0.05, "one-shot HSE06 against r²SCAN+rVV10": {"on_each_member's_sign": {"agree": 4, "disagree": 0}, "on_each_pair's_order": {"agree": 6, "disagree": 0}, "mean_difference": 1.2, "mean_absolute_difference_as_percent_of_the_mean_size": 30.5, "mean_absolute_difference_in_changes_between_members_as_percent_of_their_mean_size": 2.0}}}, {"quantity": "the crystal's ionisation energy through the film's faces, as their mean, in eV", "methods_and_checks": ["Single points, in VASP unless another code is named, on r²SCAN+rVV10 structures that the learned potential PET-MAD searched, at 0 K with static nuclei. One-shot HSE06 is HSE06's energy and levels on r²SCAN+rVV10's orbitals, without self-consistency. The crystals' ionisation energies in HSE06, one-shot or self-consistent, against 9 from photoemission on oxides and GaN: 7% off on average (our mark is 10%), and 3 are too large in size; the changes between them are 71% off (mark 50%), and 24 of 27 go the right way. This missed our marks. A search with twice the effort, from another seed, found a lower form, by over 0.02 J/m², in 0 of 40 bare films that keep their phase. The largest gain was 0.00 J/m², or 0% of their mean surface energy. The records give the forms so found, but a film with no such start may have missed as much. One-shot gaps are wider than self-consistent ones by 10% in TiO2, 32% in CeO2, and within 5% of them in our other compounds that had both."], "members": [{"member": "monoclinic (P2₁/c), (-111)", "r²SCAN+rVV10": 7.29, "one-shot HSE06": 8.02}, {"member": "monoclinic (P2₁/c), (111)", "r²SCAN+rVV10": 7.38, "one-shot HSE06": 8.12}, {"member": "polar orthorhombic (Pca2₁), (111)", "note": "Its faces have over 11 μC/cm² of uncancelled charge."}, {"member": "tetragonal (P4₂/nmc), (101)", "r²SCAN+rVV10": 7.65, "one-shot HSE06": 8.36}], "agreement": {"margin": 0.05, "one-shot HSE06 against r²SCAN+rVV10": {"on_each_member's_sign": {"agree": 3, "disagree": 0}, "on_each_pair's_order": {"agree": 3, "disagree": 0}, "mean_difference": 0.727, "mean_absolute_difference_as_percent_of_the_mean_size": 9.8, "mean_absolute_difference_in_changes_between_members_as_percent_of_their_mean_size": 8.3}}}, {"quantity": "the mean surface stress, in N/m", "methods_and_checks": ["Single points, in VASP unless another code is named, on r²SCAN+rVV10 structures that the learned potential PET-MAD searched, at 0 K with static nuclei. One-shot HSE06 is HSE06's energy and levels on r²SCAN+rVV10's orbitals, without self-consistency. It hasn't been checked against measurements. A search with twice the effort, from another seed, found a lower form, by over 0.02 J/m², in 0 of 40 bare films that keep their phase. The largest gain was 0.00 J/m², or 0% of their mean surface energy. The records give the forms so found, but a film with no such start may have missed as much."], "members": [{"member": "monoclinic (P2₁/c), (-111)", "r²SCAN+rVV10": 3.15}, {"member": "monoclinic (P2₁/c), (111)", "r²SCAN+rVV10": 3.51}, {"member": "polar orthorhombic (Pca2₁), (111)", "note": "Its faces have over 11 μC/cm² of uncancelled charge."}, {"member": "tetragonal (P4₂/nmc), (101)", "r²SCAN+rVV10": 5.62}]}]}